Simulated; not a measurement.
{"formula": "C12H8CdN10S2", "space_group": "Aea2", "property": "effective masses", "method": {"name": "r²SCAN+rVV10 without spin–orbit coupling or phonons, as the bare bands' conductivity masses, averaged over each edge's carriers at 300 K", "program": "The DFT code and BoltzTraP2 26.3.1", "known_error": "We have no test on bands as narrow as its holes', whose masses depend strongly on the functional, and whose real carriers often hop as small polarons, while in our tests the electrons' masses of 12 semiconductors were 8% off HSE06's."}, "notes": ["The layers lie in the ac plane.", "A carrier's mass is the harmonic mean over directions.", "The distance to the next band is the least at one k-point, among the states within 0.1 eV of the edge.", "Spin–orbit coupling splits a degenerate valence top, and can make the holes' density-of-states mass lighter.", "Values are capped at 50 mₑ. A heavier mass is only rough, and the interpolation's noise can make it far too light.", "Coordinates of k are in the reciprocal axes of the conventional cell.", "The remaining notes are on the crystal's structure and ground state.", "The gap in r²SCAN+rVV10 is typically 20 to 30% too narrow, by our tests."], "values": {"electron_mass_mₑ": 2.7, "electron_masses_by_direction_mₑ": {"along a": 1.8, "along c": 1.8, "along b": "over 50"}, "electron_mass_within_layers_mₑ": 1.8, "electron_density_of_states_mass_mₑ": 3.3, "effective_density_of_conduction_states_at_300_K_per_cm3": 1.5e+20, "conduction_bottom_at": "zone-boundary point k = (0, 1, 0)", "distance_to_the_next_conduction_band_eV": 0.15, "hole_mass_mₑ": 13, "hole_masses_by_direction_mₑ": {"along a": 4.6, "along b": "over 50", "along c": "over 50"}, "hole_mass_within_layers_mₑ": 8.9, "hole_density_of_states_mass_mₑ": 15, "effective_density_of_valence_states_at_300_K_per_cm3": 1.4e+21, "valence_top_at": "zone-boundary point k = (0.5, 0, 0)", "distance_to_the_next_valence_band_eV": 0.0}, "structure": {"cell": {"a": 8.425, "b": 18.765, "c": 10.245}, "sites": [["Cd", "4a", 0, 0, -0.0037], ["C", "8b", 0.1179, 0.178, 0.165], ["C", "8b", 0.1682, 0.2403, 0.221], ["C", "8b", 0.191, 0.3987, 0.0097], ["C", "8b", 0.2031, 0.1186, 0.8096], ["C", "8b", 0.2178, 0.2379, 0.8209], ["C", "8b", 0.2498, 0.0123, 0.752], ["N", "8b", 0.1533, 0.1782, 0.8653], ["N", "8b", 0.1562, 0.0497, 0.1739], ["N", "8b", 0.1625, 0.0509, 0.8355], ["N", "8b", 0.1696, 0.4065, 0.5093], ["N", "8b", 0.1853, 0.1178, 0.2107], ["H", "8b", 0.0307, 0.1724, 0.0881], ["H", "8b", 0.1183, 0.2904, 0.1885], ["H", "8b", 0.1771, 0.2867, 0.8668], ["H", "8b", 0.2455, 0.4549, 0.2471], ["S", "8b", 0.0015, 0.3862, 0.0109]], "relaxed_in": "r²SCAN+rVV10", "starting_structure": "a measured one from the Crystallography Open Database"}, "ground_state": {"method": "r²SCAN+rVV10", "program": "dft", "energy_above_hull_meV_per_atom": 256, "magnetic_order": "none"}, "notes_on_the_results": {"notes": ["Electrons, whose edge lies at the zone-boundary point k = (0, 1, 0): 1.78 mₑ along a, 1.80 along c and 64 along b, with a harmonic mean of 2.65. Within the layers the mass runs from 1.78 mₑ along a to 1.80 along c, with a harmonic mean of 1.79. Their density-of-states mass, with all bands and valleys, is 3.35 mₑ. At the edge's own wavevector, the next band lies 0.37 eV higher. Among the states within 0.1 eV of the edge, that vertical distance falls to about 0.15 eV.", "Holes, whose edge lies at the zone-boundary point k = (0.5, 0, 0): 4.59 mₑ along a, 83 along b and 170 along c, with a harmonic mean of 12.7. Within the layers the mass runs from 4.59 mₑ along a to 170 along c, with a harmonic mean of 8.95, or 8.41 with the heavier counted as 50. Their density-of-states mass, with all bands and valleys, is 14.6 mₑ. Two bands meet at the edge, to within 5 meV."]}, "run_times": {"this_property": ["r²SCAN+rVV10 single point with band energies, 5 runs (66 atoms, 16 k-points): from 32 s (bands at 21 k-points) to 6.2 min (bands at 320 k-points) on 16 vCPUs (AMD EPYC), summing to 16 min.", "BoltzTraP2, band interpolation and Boltzmann transport (66 atoms, 12 bands, 257 irreducible k-points): 4 s on 4 vCPUs (AMD EPYC).", "Together these used 4.3 vCPU-hours."]}}